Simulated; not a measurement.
{"formula": "La8Ir5Ag", "space_group": "I-4", "property": "Bader charges", "method": {"name": "r²SCAN, with Bader's analysis of the density", "program": "our DFT code", "known_error": "In our tests on over 100 crystals, our DFT code's and VASP's mean charges of an element differed by 0.01 e in the median, and by about 0.3 e at most, in perchlorates, where our DFT code's match a calculation with all the electrons."}, "notes": ["A Bader charge is not an oxidation state: in a salt it's usually smaller, and in an alloy it also counts how the atoms share the space.", "Our own script averages the atoms' charges, and gives any maximum of the density on a bond between two like atoms of a non-metal or metalloid to those atoms.", "Electrons between the atoms, as in an electride, count as an atom's unless the density has a maximum there.", "The values leave out spin–orbit coupling."], "values": {"mean_charges_e": {"La": 1.33, "Ir": -1.89, "Ag": -1.14}, "mean_basin_volumes_Å3": {"La": 22.9, "Ir": 32.1, "Ag": 30.3}}, "structure": {"cell": {"a": 9.156, "c": 8.926}, "sites": [["La", "8g", 0.0555, 0.2999, 0.9257], ["La", "8g", 0.0634, 0.1806, 0.3249], ["Ir", "2a", 0, 0, 0], ["Ir", "8g", 0.1359, 0.2448, 0.6234], ["Ag", "2c", 0, 0.5, 0.25]], "relaxed_in": "r²SCAN", "starting_structure": "a calculated one from the Alexandria database"}, "ground_state": {"method": "r²SCAN", "program": "our DFT code", "energy_above_hull_meV_per_atom": 9, "magnetic_order": "none"}, "run_times": {"this_property": ["Our DFT code, r²SCAN single point with Bader charges (14 atoms, 256 k-points): 23 s on 16 vCPUs (AMD EPYC)."]}}